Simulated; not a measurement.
{"material": "amorphous Hf₆₂Ta₃₈ oxide", "nominal_atomic_percent": {"Hf": 19.44, "O": 68.65, "Ta": 11.91}, "how_its_cells_were_made": "The learned potential PET-MAD-S 1.6 cooled 6 melts of about 100 atoms (starting temperature 4400 to 4500 K) at 97 to 99 K/ps, with its pressure corrected to DFT's, to 45% of their starting temperature, and then to 300 K in a few ps. VASP, in r²SCAN+rVV10 without spin, then relaxed each glass's atoms and volume at 0 K. Springs kept the hot anions from pairing. So fast a quench leaves more disorder than a real glass has, and the composition may really crystallise or unmix.", "cell": "Number 1 of 6. One cell's values scatter about the glass's.", "atoms_in_the_cell": {"Hf": 19, "O": 68, "Ta": 12}, "structure": {"method": "A learned potential's quench, last relaxed in r²SCAN+rVV10 by our DFT code.", "cubic_cell_side_angstrom": 10.85, "positions_angstrom": {"Hf": [[0.77, 6.5, 6.23], [5.34, 4.15, 5.29], [0.81, 5.01, 0.21], [0.13, 2.62, 8.18], [0.92, 9.75, 3.79], [10.54, 6.2, 3.06], [6.77, 7.16, 3.17], [2.42, 1.43, 6.26], [8.24, 1.43, 1.18], [4.8, 1.69, 2.23], [3.31, 4.41, 8.42], [8.47, 4.89, 5.16], [2.63, 10.62, 9.71], [4.38, 5.25, 0.75], [2.82, 3.83, 3.24], [1.23, 1.5, 1.58], [0.83, 8.44, 0.94], [2.97, 9.05, 6.52], [8.08, 1.88, 6.88]], "O": [[4.46, 2.82, 9.32], [2.76, 10.82, 7.66], [2.8, 9.04, 0.29], [1.16, 6.53, 1.58], [4.18, 3.39, 1.26], [6.53, 5.67, 4.72], [4.82, 3.21, 3.62], [6.24, 8.92, 1.89], [2.56, 8.46, 2.82], [4.69, 0.07, 9.68], [9.95, 3.93, 3.98], [0.73, 0.95, 9.17], [2.02, 5.42, 7.3], [3.62, 5.07, 4.81], [6.02, 0.8, 3.84], [7.6, 8.64, 4.23], [2.85, 1.76, 2.81], [3.87, 7.4, 5.75], [4.77, 7.57, 3.28], [0.25, 1.1, 3.47], [10.05, 9.8, 4.86], [8.27, 10.67, 2.37], [10.65, 8.2, 2.82], [7.65, 5.28, 10.15], [2.25, 10.54, 5.13], [1.61, 8.05, 5.06], [0.27, 6.99, 10.22], [6.2, 5.58, 1.74], [9.28, 1.35, 8.45], [7.94, 5.22, 7.09], [8.93, 1.42, 4.87], [1.04, 10.3, 1.84], [9.7, 3.33, 6.55], [2.5, 1.2, 0.15], [4.73, 9.89, 5.83], [1.71, 2.96, 4.85], [5.0, 5.61, 9.55], [0.0, 3.95, 9.59], [4.32, 10.6, 1.88], [9.92, 6.31, 5.13], [6.21, 1.11, 7.59], [9.91, 5.23, 1.28], [6.69, 8.77, 10.06], [8.41, 5.83, 3.17], [3.91, 8.48, 8.41], [8.0, 3.35, 1.58], [6.22, 1.64, 0.59], [10.15, 1.31, 0.54], [0.79, 9.52, 9.84], [4.67, 7.4, 0.39], [9.7, 9.26, 0.35], [2.17, 2.81, 7.81], [1.38, 5.73, 4.18], [8.1, 7.35, 1.27], [10.18, 6.57, 7.66], [5.08, 4.52, 7.31], [0.41, 1.38, 6.4], [3.36, 5.66, 2.39], [2.69, 5.01, 10.28], [6.43, 6.97, 8.1], [7.16, 3.07, 8.67], [1.28, 8.2, 7.49], [9.44, 9.43, 8.51], [7.1, 3.14, 5.62], [7.48, 10.79, 6.01], [8.02, 0.14, 10.47], [1.28, 3.62, 1.72], [4.35, 2.03, 5.9]], "Ta": [[5.74, 1.58, 9.47], [4.15, 8.81, 1.72], [10.0, 10.82, 9.75], [6.74, 4.97, 8.42], [10.65, 2.39, 4.81], [10.68, 8.0, 8.69], [3.1, 6.87, 4.13], [7.74, 9.12, 0.71], [5.28, 7.66, 9.33], [8.01, 5.17, 1.14], [8.4, 10.33, 4.34], [5.61, 0.58, 5.67]]}}, "density": {"method": "The volume that VASP's r²SCAN+rVV10 gave after the learned potential's quench.", "known_error": "It was 4% from the measured density (root mean square) in 45 oxide glasses and dense films.", "g_per_cm3": 8.65}, "thermal_conductivity": {"method": "Calculated by the harmonic theory of Allen and Feldman, in r²SCAN+rVV10 without spin, by our plane-wave PAW DFT code. That relaxed the cell's atoms again at its volume, to 0.003 eV/Å, and found its force constants by perturbation theory, at 500 eV and Γ. They were interpolated to 4×4×4 wavevectors, with the long-ranged forces of the Born charges. A mode's diffusivity sums its couplings to the others by the heat flux, and we gave that sum's delta function a Gaussian's standard deviation of 1.1 meV, which is four spacings of the lower half of the modes. The modes have Bose–Einstein statistics, and the structure is frozen at every temperature. Anharmonicity, the long free paths of sound waves, any electrons' heat and a film's interfaces are left out.", "known_error": "It usually reads low, and it failed its check on films. For about 55 bulk oxide glasses at room temperature, it gave a median 0.8 of the measured value, and 0.65 to 1.1 for eight in ten. About a quarter of those were measured as diffusivities, which we multiplied by our own heat capacities. For 19 oxide and nitride films the median was 0.8 too, but that range was 0.5 to 1.6, and it predicted the changes between one laboratory's films no better than assuming none. In–Zn and In–Ga–Zn oxides read 0.45 to 0.75, and no oxide of Hf or Zr could be checked. Other temperatures are nearly unchecked, and the cold values can be much lower still, as Si₃N₄'s was at 100 K.", "at_300_k_w_per_m_k": 0.794, "along_x_y_and_z_at_300_k_w_per_m_k": [0.798, 0.816, 0.77], "by_temperature_w_per_m_k": {"100 K": 0.39, "150 K": 0.535, "200 K": 0.647, "250 K": 0.731, "300 K": 0.794, "400 K": 0.876, "500 K": 0.924, "600 K": 0.953}}, "dielectric_response": {"method": "Perturbation theory in r²SCAN+rVV10 by our DFT code, on a shifted 2×2×2 mesh, with the ions' part from the harmonic modes at Γ. One soft mode can dominate that part in a cell.", "known_error": "These weren't themselves checked against measurements. In 356 oxide cells both constants were a median 2% above those of a method in VASP, whose static constant erred by about 25% against measured oxides. That one was 1.6 to 1.8 times too high for five of nine films with much La or Zr, and only 0.4 to 0.6 of the four highest measured constants, those of Nb₂O₅, SrTa₂O₆, LaLuO₃ and a bismuth borate.", "electronic_dielectric_constant": 4.32, "static_dielectric_constant": 18.2, "mean_born_charges_e": {"Hf": 5.21, "O": -2.47, "Ta": 5.74}}, "run_times": ["r²SCAN+rVV10 relaxation, perturbation theory with a field and Allen–Feldman sums in our DFT code (99 atoms): 861 s on 16 vCPUs (AMD EPYC)."]}